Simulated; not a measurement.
{"formula": "CsGeI3", "space_group": "R3m", "property": "relaxed structure and ground state", "method": {"name": "vdW-DF-cx", "program": "VASP 6.6.1", "in_general": "The crystal is relaxed with density functional theory in VASP, a plane-wave PAW code, using vdW-DF-cx, a nonlocal van der Waals functional, with spin. DFT starts from a learned potential's guess (PET-MAD or PET-OMat) where that lies near the starting structure, and from the starting structure too where the guess goes far. A few collinear magnetic orders are tried wherever a moment survives, and the relaxation keeps the starting symmetry unless such an order lowers it. All this is at 0 K, for perfectly ordered crystals, without zero-point energy, spin–orbit coupling or a Hubbard U. VASP gives the energies, forces and stresses, and our own optimiser moves the atoms and the cell, with the stress corrected for the finite cutoff.", "caveats": ["Spin–orbit coupling, which is left out, may narrow this gap. In our tests on 207 iodides, pooled over methods from PBE and r²SCAN to hybrids and G₀W₀, it took 0.2 eV off the gap in the median, and up to 0.5."]}, "values": {"volume_Å3_per_atom": 41.05, "density_g_per_cm3": 4.74, "formation_energy_eV_per_atom": -0.861, "band_gap_eV": 0.6, "least_direct_gap_eV": 0.62, "magnetic_order": "none"}, "structure": {"cell": {"a": 8.29, "c": 10.345}, "sites": [["Cs", "3a", 0, 0, 0], ["Ge", "3a", 0, 0, 0.4725], ["I", "9b", 0.1672, 0.8328, 0.3342]], "relaxed_in": "vdW-DF-cx", "starting_structure": "a measured one from the Crystallography Open Database", "before_relaxation": {"space_group": "R3m", "cell": {"a": 8.358, "c": 10.61}, "sites": [["Cs", "3a", 0, 0, 0], ["Ge", "3a", 0, 0, 0.4706], ["I", "9b", 0.1639, 0.8361, 0.3391]]}}, "measured": ["Measured at an unlisted temperature: a = 8.358 Å and c = 10.610 Å (Stoumpos et al., Journal of the American Chemical Society, 2015; COD 4123710). The relaxed volume is 4.1% smaller. In the measured cell, the relaxed fractional coordinates put every atom within 0.06 Å of its measured place."], "notes_on_the_results": {"notes": ["Relaxed CsGeI₃: space group R3m, 5 atoms in the primitive cell, 41.05 Å³ per atom, 4.74 g/cm³", "Neighbours: Cs has 12 I (6 at 4.15, 3 at 4.18 and 3 at 4.21 Å) [CsI₁₂ cuboctahedron]. Ge has 6 I (3 at 2.80 and 3 at 3.12 Å). I has 2 Ge at 2.80 and 3.12 Å (171° apart) and 4 Cs (2 at 4.15, 1 at 4.18 and 1 at 4.21 Å).", "DFT ends in this structure from a learned potential's guess, which lay near the starting structure.", "Formation energy: −0.861 eV per atom, from bcc Cs (space group Im-3m), Ge (space group Fd-3m) and solid I₂ (space group Cmce).", "Magnetism: no moments survive from a start with parallel spins.", "Band gap (vdW-DF-cx): 0.60 eV, indirect, from the zone-boundary point k = (0, 0, 1.5) to a point near k = (0.02, 0.95, 0.5). At their nearest, the two edges' k-points lie 0.04 Å⁻¹ apart. The least direct gap is 0.62 eV, at the zone-boundary point k = (0, 0, 1.5). Spin–orbit coupling, which is left out, may narrow this gap. In our tests on 207 iodides, pooled over methods from PBE and r²SCAN to hybrids and G₀W₀, it took 0.2 eV off the gap in the median, and up to 0.5. Here k is in the reciprocal axes of the conventional cell."]}, "run_times": {"this_calculation": ["VASP, vdW-DF-cx single point (5 atoms, 3×3×3 k-mesh, spin-polarised, light settings): 59 s on 16 vCPUs (Intel Xeon).", "The learned potential PET-OMat, finite-difference Hessian to precondition DFT's relaxation, 4 runs (5 atoms): 9 to 13 s each on 4 vCPUs (AMD EPYC), summing to 43 s.", "VASP, vdW-DF-cx relaxation, 4 runs (5 atoms): from 56 s (32 k-points, 3 steps) to 5.2 min (108 k-points, 11 steps) on 16 vCPUs (Intel Xeon), summing to 10 min.", "VASP, vdW-DF-cx single point with band energies, 4 runs (5 atoms, 54 k-points): from 25 s (bands at 19 k-points) to 77 s (bands at 96 k-points) on 16 vCPUs, summing to 3.0 min.", "Together these used 3.9 vCPU-hours."]}}